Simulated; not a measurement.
{"formula": "Zr5Ge2Si2", "space_group": "Cmce", "property": "Bader charges", "method": {"name": "r²SCAN, with Bader's analysis of the density", "program": "our DFT code", "known_error": "In our tests on over 100 crystals, our DFT code's and VASP's mean charges of an element differed by 0.01 e in the median, and by about 0.3 e at most, in perchlorates, where our DFT code's match a calculation with all the electrons."}, "notes": ["Sites are numbered by element in the order of the structure's list, and are given only where an element's atoms differ by 0.05 e or more.", "A Bader charge is not an oxidation state: in a salt it's usually smaller, and in an alloy it also counts how the atoms share the space.", "Our own script averages the atoms' charges, and gives any maximum of the density on a bond between two like atoms of a non-metal or metalloid to those atoms.", "Electrons between the atoms, as in an electride, count as an atom's unless the density has a maximum there."], "values": {"mean_charges_e": {"Zr": 1.35, "Ge": -1.69, "Si": -1.69}, "charges_of_unlike_sites_e": {"Zr1": 1.17, "Zr2": 1.39}, "mean_basin_volumes_Å3": {"Zr": 15.4, "Ge": 26.1, "Si": 22.1}}, "structure": {"cell": {"a": 13.677, "b": 7.143, "c": 7.101}, "sites": [["Zr", "4a", 0, 0, 0], ["Zr", "16g", 0.1338, 0.1707, 0.3312], ["Ge", "8d", 0.2061, 0, 0], ["Si", "8f", 0, 0.1236, 0.6234]], "relaxed_in": "r²SCAN", "starting_structure": "a calculated one from the Alexandria database"}, "ground_state": {"method": "r²SCAN", "program": "our DFT code", "energy_above_hull_meV_per_atom": 25, "magnetic_order": "none"}, "run_times": {"this_property": ["Our DFT code, r²SCAN single point with Bader charges (18 atoms, 256 k-points): 18 s on 16 vCPUs (AMD EPYC)."]}}